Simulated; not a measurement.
{"formula": "AgMn5Br12", "space_group": "C2/m", "property": "relaxed structure and formation energy", "method": {"name": "r²SCAN+U+rVV10 (U = 1.7 eV on Mn)", "program": "dft", "known_error": "On oxides and halides with a U in our tests, it missed measured formation enthalpies by 0.03 eV per atom and volumes by 2% on average. Its competing phases and elements may have used any of our builds. Put on one zero, their energies agreed within 0.13 meV per atom in nine of ten, but about one magnetic run in fifty ended in another state."}, "notes": ["A learned potential took the relaxation's first steps, and DFT finished it. No distortion of lower symmetry was looked for, except any that an order of spins or orbitals brings, so the crystal may be unstable against one.", "The hull is built from a list of measured and predicted phases of these elements, in the same method. Most of those were relaxed by a learned potential and then loosely by DFT, which in a few left the potential's cell as it was.", "The energies of the metals with a U, and of O₂, F₂ and Cl₂, each have a shift that is fitted to measured formation enthalpies.", "A label such as Mn1 counts that element's sites, in the structure's order.", "The formation energy is relative to fcc Ag, Mn's fitted energy and solid Br₂.", "In our tests on five chlorides and bromides, the gap in r²SCAN with a U was up to 1.5 eV too narrow.", "r²SCAN+U+rVV10 can choose the wrong magnetic order, or give one to a crystal that really has none."], "caution": "Some of these results are doubtful; see the notes after them.", "structure": {"cell": {"a": 6.637, "b": 11.681, "c": 12.641, "beta": 81.07}, "sites": [["Ag", "2a", 0, 0, 0], ["Mn", "2d", 0, 0.5, 0.5], ["Mn", "4g", 0, 0.3277, 0], ["Mn", "4h", 0, 0.167, 0.5], ["Br", "4i", 0.1302, 0, 0.6213], ["Br", "4i", 0.2912, 0, 0.118], ["Br", "8j", 0.1304, 0.3336, 0.6214], ["Br", "8j", 0.2171, 0.1726, 0.8745]], "relaxed_in": "r²SCAN+U+rVV10 (U = 1.7 eV on Mn)", "before_relaxation": {"source": "a calculated one from the Alexandria database", "space_group": "C2/m", "cell": {"a": 6.699, "b": 11.755, "c": 14.028, "beta": 90.63}, "sites": [["Ag", "2a", 0, 0, 0], ["Mn", "2d", 0, 0.5, 0.5], ["Mn", "4g", 0, 0.3351, 0], ["Mn", "4h", 0, 0.1665, 0.5], ["Br", "4i", 0.1694, 0, 0.6076], ["Br", "4i", 0.3602, 0, 0.1093], ["Br", "8j", 0.1696, 0.3334, 0.6073], ["Br", "8j", 0.1878, 0.1811, 0.8921]]}}, "values": {"formation_energy_eV_per_atom": -1.09, "energy_above_hull_meV_per_atom": 11, "band_gap_eV": 0.21, "density_g_per_cm3": 4.6, "volume_Å3_per_atom": 26.89, "magnetic_order": "antiferromagnetic", "kind_of_order_is_decided_in_this_method": true, "net_moment_μB_per_formula_unit": 0.0, "dimensions_of_bonding": 2, "is_polar": false, "nearest_neighbours_Å": {"Ag–Br": 2.62, "Mn–Br": 2.64}, "neighbours": {"Ag": "6 Br (2 at 2.62 and 4 at 2.82 Å) [AgBr₆ octahedron]", "Mn1, Mn2 and Mn3": "6 Br at 2.64 to 2.75 Å [MnBr₆ octahedron, angles 86 to 95°]", "Br1 and Br3": "3 Mn at 2.68 to 2.70 Å", "Br2 and Br4": "1 Ag at 2.62 to 2.82 Å and 2 Mn at 2.64 to 2.75 Å"}, "shortest_distances_of_other_pairs_Å": {"Mn–Mn": 3.78, "Ag–Mn": 3.83}, "lowest_mixture_of_other_formulas": [{"formula": "MnBr2", "space_group": "P-3m1", "share_of_atoms": 0.833, "formation_energy_eV_per_atom": -1.259, "structure_is_from": "the Materials Project"}, {"formula": "Ag3Br4", "space_group": "C2/m", "share_of_atoms": 0.13, "formation_energy_eV_per_atom": -0.397, "structure_is_by_analogy": true}, {"formula": "Br2", "share_of_atoms": 0.037}], "energy_above_that_mixture_meV_per_atom": 11}, "notes_on_the_results": {"notes": ["The crystal's relaxation moved far from the starting structure.", "Through its 6 Br, Ag shares edges with 6 Mn. Through their 6 Br, Mn1 and Mn3 each share edges with 6 Mn. Through its 6 Br, Mn2 shares edges with 3 Ag and 3 Mn.", "The strongest bonds, judged by their lengths, form layers, and the shortest contact between those is Br–Br at 3.83 Å.", "Another structure of this formula, one from Alexandria in space group C2/m too, lies 5 meV per atom above the crystal, which counts as a tie, and its volume is about 2% larger.", "Occupations of the d shells' natural orbitals, out of 1 for each spin, with U = 1.7 eV on Mn: Mn1, majority 1.00 × 5 and minority 0.10 × 2, 0.02 × 3; Mn2, majority 1.00 × 4, 0.99 and minority 0.11, 0.10, 0.02 × 3; Mn3, majority 1.00 × 5 and minority 0.10 × 2, 0.02 × 3.", "The electrons with a U may settle in several states, and this is the lowest that a search found in this cell.", "Whether the band gap is direct is left open, since the calculated cell, of 36 atoms, is nearly 6 copies of a smaller one, whose bands it folds together."]}, "run_times": {"relaxation_and_ground_state": ["The learned potential PET-OMat, first guess at the structure, which DFT may not use (18 atoms): 9 s on 4 vCPUs (AMD EPYC).", "r²SCAN+U+rVV10 single point, 2 runs (18 atoms, 16 k-points, spin-polarised): 23 to 26 s each on 4 vCPUs (Intel Xeon).", "r²SCAN+U+rVV10 single point, 58 runs (spin-polarised, light settings): from 4 s (36 atoms, 6 k-points) to 93 s (36 atoms, 54 k-points) on 16 vCPUs, summing to 28 min.", "r²SCAN+U+rVV10 search for the lowest filling of the orbitals (18 atoms, 9 k-points, spin-polarised, light settings): 4.0 min on 4 vCPUs (Intel Xeon).", "r²SCAN+U+rVV10 search for the lowest filling of the orbitals (36 atoms, 4 k-points, spin-polarised, light settings): 47 s on 16 vCPUs (Intel Xeon).", "r²SCAN+U+rVV10 relaxation, 6 runs (spin-polarised): from 35 s (18 atoms, 75 k-points, 9 steps) to 4.5 min (36 atoms, 120 k-points, 5 steps) on 16 vCPUs, summing to 11 min.", "r²SCAN+U+rVV10 single point with band energies, 3 runs (36 atoms, 120 k-points, spin-polarised): from 2.4 min (bands at 17 k-points) to 3.1 min (bands at 48 k-points) on 16 vCPUs (Intel Xeon), summing to 8.3 min.", "Together these used 13 vCPU-hours."]}}